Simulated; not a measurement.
{"formula": "EuSi2", "space_group": "P6/mmm", "property": "magnetic ground state among collinear orders", "method": {"name": "r²SCAN", "program": "dft", "known_error": "On compounds whose moments are Eu's in our tests, it told rightly whether a magnet has a net moment or is an antiferromagnet in 40 of 65, gave a net moment to 25 of the 51 antiferromagnets, and gave moments to all 6 that have no magnetic order. Its competing phases and elements may have used any of our builds. Put on one zero, their energies agreed within 0.13 meV per atom in nine of ten, but about one magnetic run in fifty ended in another state."}, "notes": ["The moments are spins alone, and a site's is that within a sphere whose radius is about 0.4 of its atom's shortest bond.", "A real form can lie above another if it is made at high pressure or temperature. DFT can also misrank two forms, as r²SCAN puts rutile above anatase, and hcp Co above bcc.", "r²SCAN puts Eu's filled 4f levels too high, which narrows the gap of a compound of divalent Eu or closes it, and its volume can be 5% too small. It also binds trivalent Eu too weakly, by about 0.6 eV for each Eu atom beyond its usual error, in our test against measurement.", "r²SCAN can choose the wrong magnetic order in a metal."], "caution": "Some of these results are doubtful; see the notes after them.", "values": {"magnetic_order": "antiferromagnetic", "kind_of_order_is_decided_in_this_method": true, "net_moment_μB_per_formula_unit": 0.0, "site_moments_μB": {"Eu": [6.73, -6.73]}, "list_of_orders": [{"order": "the ground state's order (spins opposed in 2/3 of the Eu–Eu pairs at 4.07 Å, all at 4.29 Å and 1/3 at 7.04 Å)", "energy_meV_per_magnetic_atom": -23}, {"order": "spins opposed in 2/3 of the Eu–Eu pairs at 4.07 Å, all at 4.29 Å and 2/3 at 7.04 Å", "energy_meV_per_magnetic_atom": -19.9}, {"order": "spins opposed in 2/3 of the Eu–Eu pairs at 4.07 Å, none at 4.29 Å and 2/3 at 7.04 Å", "energy_meV_per_magnetic_atom": -18.8}, {"order": "spins opposed in none of the Eu–Eu pairs at 4.07 Å, all at 4.29 Å and none at 7.04 Å", "energy_meV_per_magnetic_atom": -16.0}, {"order": "parallel spins", "energy_meV_per_magnetic_atom": 0}]}, "structure": {"cell": {"a": 4.057, "c": 4.286}, "sites": [["Eu", "1a", 0, 0, 0], ["Si", "2d", "1/3", "2/3", 0.5]], "relaxed_in": "r²SCAN", "starting_structure": "a calculated one from the Materials Project"}, "ground_state": {"method": "r²SCAN", "program": "dft", "energy_above_hull_meV_per_atom": 40}, "notes_on_the_results": {"notes": ["By their coarse meshes of k-points, the list's energies can be several meV off.", "The crystal lies 40 meV per atom above another structure of this formula, a measured one (COD 1527357) in space group I4_1/amd.", "Spins are opposed in 2/3 of the Eu–Eu pairs at 4.06 Å and in all at 4.29 Å.", "This is the lowest state found from six collinear starts. The list's distances and energies, per Eu, are from rougher runs with fewer k-points, on the structure relaxed from parallel spins. With the two compared states relaxed and with the full k-points, this state lies 25 meV per Eu below parallel spins. The list leaves out further states, from −14.0 up.", "By our own fit to the orders' energies, the Eu–Eu pairs at 4.07 Å favour opposed spins, yet this order has 1/3 of them parallel. So a non-collinear order, which this search leaves out, is likely to be lower."]}}